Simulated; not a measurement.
{"formula": "Ca3MgAu4", "space_group": "P4/mmm", "property": "optical response and colour of a metal", "method": {"name": "r²SCAN", "program": "dft", "known_error": "In our tests on 21 metals, its reflectance near 633 nm missed the measured one by 4 percentage points in the median, but by 19 to 28 in copper, TiN and AuAl₂, and in an earlier test by 38 in VN."}, "notes": ["The spectrum is that of independent particles, without local fields or spin–orbit coupling. The free electrons' damping isn't calculated, but taken as 0.1 eV. The transitions between bands are smeared by 0.1 eV, and their lifetimes, which would smooth peaks and dips, are left out.", "A reflectance is a flat surface's at normal incidence, and the colour is that of its mirror reflection in daylight. They and ε are means over polarisations. The film is free-standing and has that mean ε, and the sunlight is AM1.5G. The sphere is far smaller than the wavelength, and a value for a range is a mean over photon energy.", "r²SCAN puts the filled d bands of Au too high, so any transitions from them begin too low, in a true metal by some tenths of an eV.", "The lowest plasmon is taken as the first energy at which ε₁ rises through zero with an ε₂ under 2, or under 5 if that zero is sharp. The strongest peak of energy loss can lie far higher. Over 8 eV ε₁ often grazes zero, so the plasmon can be many eV wide, and another zero could have counted. Its energy hasn't been tested against measurement."], "structure": {"cell": {"a": 3.54, "c": 14.042}, "sites": [["Ca", "1a", 0, 0, 0], ["Ca", "2g", 0, 0, 0.2618], ["Mg", "1b", 0, 0, 0.5], ["Au", "2h", 0.5, 0.5, 0.131], ["Au", "2h", 0.5, 0.5, 0.3961]], "relaxed_in": "r²SCAN", "starting_structure": "a calculated one from the Alexandria database"}, "values": {"unscreened_plasma_energy_of_free_electrons_eV": 6.27, "least_unscreened_plasma_energy_over_polarisations_eV": 5.83, "polarisation_of_plasmon_and_onset": "none, as they are those of the mean ε", "lowest_plasmon_eV": 10.6, "interband_onset_eV": null, "reflectance_percent": {"450 nm": 57, "550 nm": 62, "633 nm": 64, "650 nm": 64}, "permittivity_at_633_nm": {"ε1": -8.1, "ε2": 11}, "interband_ε2": {"0.5 eV": 52, "0.75 eV": 20, "1 eV": 12, "1.25 eV": 12, "1.5 eV": 7.0, "2 eV": 10, "3 eV": 5.2, "5 eV": 4.5}, "plasmonic_quality_−ε1/ε2_at_633_nm": 0.75, "colour_CIELAB": {"L*": 83, "a*": -2, "b*": 4, "C*": 5}, "sunlight_absorbed_by_an_opaque_piece_percent": 27, "daylight_through_a_10_nm_film_percent": 39, "width_of_hyperbolic_range_eV": 0.0, "absorption_of_a_small_sphere_in_water_um2_per_um3": {"400 to 700 nm": 34, "700 to 1350 nm": 4.8}, "mean_interband_ε2_from_800_to_2500_nm": 16}, "ground_state": {"method": "r²SCAN", "program": "dft", "energy_above_hull_meV_per_atom": 37, "magnetic_order": "none"}, "notes_on_the_results": {"notes": ["The free electrons' plasma energy is 6.27 eV (6.5 across c and 5.8 along c). The mean ε₁ first rises through zero at 4.41 eV, but with an ε₂ of 3.4 that is too damped to count as a plasmon. With such a loss a zero counts only if its width is under a fifth of its energy, and this one's width is 3.31 eV. The lowest zero that is sharp, or has little loss, is the plasmon at 10.60 eV.", "Up to 8 eV, the mean ε₂ of the transitions between bands has local peaks of 10 at 2.0 eV, 4.7 at 5.1 eV and 4.2 at 7.4 eV. It is already over 1 at 0.3 eV, the lowest energy that is looked at, so no onset is given. A clear window, in which it stays under 1 just above the plasmon, is looked for only where the plasmon lies under 5 eV.", "Between 0.5 and 5 eV, a small sphere of it in water absorbs with its most prominent peak at 3.45 eV, where its cross-section for each volume is 104 μm² per μm³ and ε is −3.1 + 2.3i for the polarisation that absorbs most. The sphere's plasmon needs ε₁ near −3.5 and a small ε₂.", "From 5.12 eV to 5.52 eV, ε₁ is negative for one polarisation and positive for another, and that is the widest of several such stretches. But to count as hyperbolic it has to be larger in size than ε₂ in both, and no such range is 0.05 eV wide. Within that stretch it comes nearest at 5.28 eV, where ε is −0.27 + 4.1i across c and 0.69 + 4.7i along c."]}, "run_times": {"this_property": ["r²SCAN single point with independent-particle optics (8 atoms, 324 k-points, 162-point k-mesh for the optics, 126 bands, k·p interpolation between the k-points): 92 s on 4 vCPUs (Intel Xeon)."]}}